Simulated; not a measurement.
{"formula": "Y6IrTe2", "space_group": "P-62m", "property": "magnetic ground state among collinear orders", "method": {"name": "r²SCAN+rVV10", "program": "dft", "known_error": "On metals with no moment on V to Ni or in an f shell in our tests, it told rightly whether a magnet has a net moment or is an antiferromagnet in 4 of 7, gave moments to 7 of 18 that have no magnetic order, and made weak magnets' moments several times too large. Its competing phases and elements may have used one too. Put on one zero, their energies agreed within 0.13 meV per atom in nine of ten, but about one magnetic run in fifty ended in another state."}, "notes": ["The moments are spins alone, and a site's is that within a sphere whose radius is about 0.4 of its atom's shortest bond.", "A label such as Y1 counts that element's sites, in the structure's order.", "The values with spin–orbit coupling rest on a further run, with no atom moved and the spins started along c. All the others leave it out.", "The polarisation is averaged over about 0.1 eV."], "caution": "Some of these results are doubtful; see the notes after them.", "values": {"magnetic_order": "ferromagnetic", "kind_of_order_is_decided_in_this_method": false, "net_moment_μB_per_formula_unit": 0.7, "magnetisation_T": 0.034, "site_moments_μB": {"Y1": 0.06, "Y2": 0.03, "Ir": 0.04}, "spin_polarisation_at_fermi_level_percent": 12, "with_spin_orbit": {"net_spin_moment_μB_per_formula_unit": 0.5}, "without_it_on_the_same_k_points": {"net_spin_moment_μB_per_formula_unit": 0.73}, "list_of_orders": [{"order": "parallel spins", "energy_meV_per_magnetic_atom": 0}, {"order": "no moments", "energy_meV_per_magnetic_atom": 1.4}]}, "structure": {"cell": {"a": 8.301, "c": 4.023}, "sites": [["Y", "3f", 0.3958, 0, 0], ["Y", "3g", 0.7594, 0, 0.5], ["Ir", "1a", 0, 0, 0], ["Te", "2d", "1/3", "2/3", 0.5]], "relaxed_in": "r²SCAN+rVV10", "starting_structure": "a calculated one from the Alexandria database"}, "ground_state": {"method": "r²SCAN+rVV10", "program": "dft", "energy_above_hull_meV_per_atom": 22}, "notes_on_the_results": {"notes": ["By their coarse meshes of k-points, the list's energies can be several meV off.", "Another structure of this formula, one built by analogy with a form of Y₆RhTe₂, in space group Pnma, lies 19 meV per atom below the crystal.", "The magnetic order is undecided, since the lowest states are too close to rank with confidence. One of them has no moments, and the values are for another. The pairs that Te bridges at over 140° are Y–Te–Y at 6.11 Å (142°). DFT often gives a metal weak moments that the real one lacks, so this one's may not be real.", "No state is clearly lower than this one, of those found from seven collinear starts. The list's distances and energies, per Y or Ir atom, are from rougher runs with fewer k-points, on the structure relaxed from parallel spins. With the full k-points, and relaxed only where that promised a gain, the best other state lies 2.2 meV per Y or Ir atom higher. One rougher run, whose opposed spins are slight within the atomic spheres, ended 0.3 meV per Y or Ir atom above parallel spins, and isn't counted among the other states."]}}